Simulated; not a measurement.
{"series": "Sn adatoms at steps of Ag", "what_changes": "the step", "about": "These values are gathered from the members' own records, and the series may have further members that aren't given here. A pair of members is compared in the methods that have both. The methods disagree on it if two put it in opposite orders, each by more than any stated margin, and it's otherwise too close to tell if one is within that margin. Signs are counted likewise. A percentage is null where the mean size is within the margin. Agreement between methods doesn't show that they're right.", "quantities": [{"quantity": "barrier for hopping along the step's foot, in eV", "methods_and_checks": ["Plane-wave PAW in the DFT code. Sites and paths were searched on a learned potential that was corrected to each member's first method, and were converged in every semilocal one, while any hybrid's values are single points. The steps lie only four to six rows apart, and wider terraces weren't tried. That, the slab's thinness and its k-mesh can each move a small value by a large part of itself. A barrier for hopping is the highest saddle on the lowest route that was found from the adatom's lowest site to a copy of it, less that site's energy. Against 5 measured barriers along steps, r²SCAN+rVV10's median error is 35% (0.27 eV), and against 10 measured Ehrlich–Schwoebel barriers it is 0.15 eV (120% of their mean size), with 0.68 eV the worst. PBEsol's are 39% and 136%, and RPBE's 30% and 98%. Always guessing the median measured value would err by 18% and 0.05 eV (44%), so both miss our marks. It was noticed afterwards that one measured descent probably counts from a trap at the step's brink. Counted so, r²SCAN+rVV10's median error falls to 0.10 eV (85%), which still misses. Real steps have kinks, at which descent can be easier."], "members": [{"member": "a B step (with a triangular microfacet) of Ag(111)", "note": "Its own record lists a doubt, and the adatom is only metastable on the surface.", "r²SCAN+rVV10": 0.344, "PBEsol": 0.36, "RPBE": 0.267}, {"member": "a close-packed step of Ag(100)", "r²SCAN+rVV10": 0.323, "PBEsol": 0.334, "RPBE": 0.288}, {"member": "an A step (with a square microfacet) of Ag(111)", "r²SCAN+rVV10": 0.304, "PBEsol": 0.328, "RPBE": 0.274}], "agreement": {"all methods": {"on_each_member's_sign": {"agree": 3, "disagree": 0}, "on_each_pair's_order": {"agree": 0, "disagree": 1, "too_close_to_tell": 2}}, "PBEsol against r²SCAN+rVV10": {"on_each_member's_sign": {"agree": 3, "disagree": 0}, "on_each_pair's_order": {"agree": 2, "disagree": 0, "too_close_to_tell": 1}, "mean_difference": 0.017, "mean_absolute_difference_as_percent_of_the_mean_size": 5.3, "mean_absolute_difference_in_changes_between_members_as_percent_of_their_mean_size": 32.5}, "RPBE against r²SCAN+rVV10": {"on_each_member's_sign": {"agree": 3, "disagree": 0}, "on_each_pair's_order": {"agree": 0, "disagree": 1, "too_close_to_tell": 2}, "mean_difference": -0.0473, "mean_absolute_difference_as_percent_of_the_mean_size": 14.6, "mean_absolute_difference_in_changes_between_members_as_percent_of_their_mean_size": 117.5}}}, {"quantity": "Ehrlich–Schwoebel barrier, by a hop, in eV", "methods_and_checks": ["Plane-wave PAW in the DFT code. Sites and paths were searched on a learned potential that was corrected to each member's first method, and were converged in every semilocal one, while any hybrid's values are single points. The steps lie only four to six rows apart, and wider terraces weren't tried. That, the slab's thinness and its k-mesh can each move a small value by a large part of itself. An Ehrlich–Schwoebel barrier is the descent's saddle less that of the terrace's hop. Against 5 measured barriers along steps, r²SCAN+rVV10's median error is 35% (0.27 eV), and against 10 measured Ehrlich–Schwoebel barriers it is 0.15 eV (120% of their mean size), with 0.68 eV the worst. PBEsol's are 39% and 136%, and RPBE's 30% and 98%. Always guessing the median measured value would err by 18% and 0.05 eV (44%), so both miss our marks. It was noticed afterwards that one measured descent probably counts from a trap at the step's brink. Counted so, r²SCAN+rVV10's median error falls to 0.10 eV (85%), which still misses. Real steps have kinks, at which descent can be easier."], "members": [{"member": "a B step (with a triangular microfacet) of Ag(111)", "note": "Its own record lists a doubt, and the adatom is only metastable on the surface."}, {"member": "a close-packed step of Ag(100)", "r²SCAN+rVV10": 0.382, "PBEsol": 0.367, "RPBE": 0.303}, {"member": "an A step (with a square microfacet) of Ag(111)", "r²SCAN+rVV10": 0.444, "PBEsol": 0.446, "RPBE": 0.363}]}, {"quantity": "Ehrlich–Schwoebel barrier, by exchange, in eV", "methods_and_checks": ["Plane-wave PAW in the DFT code. Sites and paths were searched on a learned potential that was corrected to each member's first method, and were converged in every semilocal one, while any hybrid's values are single points. The steps lie only four to six rows apart, and wider terraces weren't tried. That, the slab's thinness and its k-mesh can each move a small value by a large part of itself. An Ehrlich–Schwoebel barrier is the descent's saddle less that of the terrace's hop. Against 5 measured barriers along steps, r²SCAN+rVV10's median error is 35% (0.27 eV), and against 10 measured Ehrlich–Schwoebel barriers it is 0.15 eV (120% of their mean size), with 0.68 eV the worst. PBEsol's are 39% and 136%, and RPBE's 30% and 98%. Always guessing the median measured value would err by 18% and 0.05 eV (44%), so both miss our marks. It was noticed afterwards that one measured descent probably counts from a trap at the step's brink. Counted so, r²SCAN+rVV10's median error falls to 0.10 eV (85%), which still misses. Real steps have kinks, at which descent can be easier."], "members": [{"member": "a B step (with a triangular microfacet) of Ag(111)", "note": "Its own record lists a doubt, and the adatom is only metastable on the surface."}, {"member": "a close-packed step of Ag(100)", "r²SCAN+rVV10": -0.252, "PBEsol": -0.246, "RPBE": -0.275}, {"member": "an A step (with a square microfacet) of Ag(111)", "r²SCAN+rVV10": -0.04, "PBEsol": -0.019, "RPBE": -0.068}]}, {"quantity": "energy at the step's foot, from the terrace, in eV", "methods_and_checks": ["Plane-wave PAW in the DFT code. Sites and paths were searched on a learned potential that was corrected to each member's first method, and were converged in every semilocal one, while any hybrid's values are single points. The steps lie only four to six rows apart, and wider terraces weren't tried. That, the slab's thinness and its k-mesh can each move a small value by a large part of itself. It is negative where the step's foot binds the adatom more strongly than the terrace does. It wasn't checked against measurements."], "members": [{"member": "a B step (with a triangular microfacet) of Ag(111)", "note": "Its own record lists a doubt, and the adatom is only metastable on the surface."}, {"member": "a close-packed step of Ag(100)", "r²SCAN+rVV10": -0.292, "PBEsol": -0.3, "RPBE": -0.179}, {"member": "an A step (with a square microfacet) of Ag(111)", "r²SCAN+rVV10": -0.861, "PBEsol": -0.86, "RPBE": -0.664}]}, {"quantity": "adsorption energy at the step's foot, in eV", "methods_and_checks": ["Plane-wave PAW in the DFT code. Sites and paths were searched on a learned potential that was corrected to each member's first method, and were converged in every semilocal one, while any hybrid's values are single points. The steps lie only four to six rows apart, and wider terraces weren't tried. That, the slab's thinness and its k-mesh can each move a small value by a large part of itself. An adsorption energy is from the clean slab and the free atom, and is negative where the atom binds. Against 26 measured adsorption energies of metal atoms, nearly all on metals, r²SCAN+rVV10's median error is 26% (0.53 eV; always guessing the measured median gives 15%), and it binds too strongly in 21. That misses our mark of 10%."], "members": [{"member": "a B step (with a triangular microfacet) of Ag(111)", "note": "Its own record lists a doubt, and the adatom is only metastable on the surface.", "r²SCAN+rVV10": -3.878, "PBEsol": -4.078, "RPBE": -2.976}, {"member": "a close-packed step of Ag(100)", "r²SCAN+rVV10": -3.788, "PBEsol": -3.995, "RPBE": -2.871}, {"member": "an A step (with a square microfacet) of Ag(111)", "r²SCAN+rVV10": -3.934, "PBEsol": -4.132, "RPBE": -3.011}], "agreement": {"all methods": {"on_each_member's_sign": {"agree": 3, "disagree": 0}, "on_each_pair's_order": {"agree": 3, "disagree": 0}}, "PBEsol against r²SCAN+rVV10": {"on_each_member's_sign": {"agree": 3, "disagree": 0}, "on_each_pair's_order": {"agree": 3, "disagree": 0}, "mean_difference": -0.202, "mean_absolute_difference_as_percent_of_the_mean_size": 5.2, "mean_absolute_difference_in_changes_between_members_as_percent_of_their_mean_size": 6.2}, "RPBE against r²SCAN+rVV10": {"on_each_member's_sign": {"agree": 3, "disagree": 0}, "on_each_pair's_order": {"agree": 3, "disagree": 0}, "mean_difference": 0.914, "mean_absolute_difference_as_percent_of_the_mean_size": 23.6, "mean_absolute_difference_in_changes_between_members_as_percent_of_their_mean_size": 14.4}}}]}